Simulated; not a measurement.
{"formula": "MgB2C2", "space_group": "Pnnm", "property": "large polarons", "method": {"name": "r²SCAN, by Fröhlich's model and Feynman's solution of it, from the band masses, the Born charges and the vibrations at Γ", "program": "dft", "known_error": "In our tests on six simple semiconductors and halides, the electrons' coupling lay within 20% of the value that follows from measurements in five (listed by Devreese, arXiv:cond-mat/0004497) and was half of it in CuCl (whose measured phonon we took from memory), and holes, edges of d or f bands and compounds of Pb, Bi or Po weren't tested."}, "notes": ["Masses are in electron masses, at the polar phonons' energy from each band edge, and α is the Fröhlich coupling. The model leaves out short-range forces, which can trap a carrier whatever its α.", "Here k is in the reciprocal vectors of the cell that is given.", "The remaining notes are on the crystal's structure and ground state.", "The gap in r²SCAN is typically 20 to 30% too narrow, by our tests."], "structure": {"cell": {"a": 4.616, "b": 7.204, "c": 2.766}, "sites": [["Mg", "2a", 0, 0, 0], ["B", "4g", 0.3819, 0.23, 0], ["C", "4g", 0.2869, 0.7205, 0]], "relaxed_in": "r²SCAN", "starting_structure": "a calculated one from the Materials Project"}, "values": {"electron_frohlich_coupling": 0.604, "electron_polaron_binding_meV": 46, "electron_polaron_mass_m_e": 0.71, "hole_frohlich_coupling": 0.655, "hole_polaron_binding_meV": 50, "hole_polaron_mass_m_e": 0.96, "mean_longitudinal_polar_phonon_meV": 77}, "ground_state": {"method": "r²SCAN", "program": "dft", "energy_above_hull_meV_per_atom": 0, "magnetic_order": "none"}, "notes_on_the_results": {"notes": ["ε∞ is 7.71 and ε₀ is 12.0, and 1/ε∞ − 1/ε₀, as a mean over directions, is 0.0475. The longitudinal polar modes that screen most lie between 30 and 157 meV. One mean stands for them only roughly.", "Electrons, at a point near k = (0, 0, 0.26): the conductivity mass is 0.63, and α uses ⟨√m⟩² = 0.77. Summed over the polar modes, α is 0.60, and with a mean phonon of 76 meV the length √(ħ/2mω) is 8.1 Å. The polaron is bound by 46.4 meV, and its mass is 0.71. With the band's anisotropy, the coupling is taken to add to the polaron's mass as α = 0.74 would in a round band. By direction and band, the masses run from about 0.30 to 2.9 or more, so one mass stands for them only roughly.", "Holes, at Γ: the conductivity mass is 0.85, and α uses ⟨√m⟩² = 0.92. Summed over the polar modes, α is 0.65, and with a mean phonon of 76 meV the length √(ħ/2mω) is 7.4 Å. The polaron is bound by 50.3 meV, and its mass is 0.96. By direction and band, the masses run from about 0.60 to 2.2 or more, so one mass stands for them only roughly."]}, "run_times": {"this_property": ["r²SCAN DFPT Γ-point phonons, permittivity and Born charges with their ground state (10 atoms, 168 k-points, further k-points of its own for the field's response): 17 s on 16 vCPUs (AMD EPYC).", "r²SCAN single point with band energies, 3 runs (10 atoms, 96 k-points): from 5 s (bands at 10 k-points) to 7 s (bands at 105 k-points) on 4 vCPUs (AMD EPYC), summing to 18 s.", "Together these used 5.7 vCPU-minutes."]}}